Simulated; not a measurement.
{"formula": "Sr8As5P", "space_group": "I-4", "property": "plasma frequency and Fermi velocity", "method": {"name": "r²SCAN+rVV10", "program": "The DFT code and BoltzTraP2 26.3.1", "known_error": "In our tests on 28 metals, its plasma frequencies missed the measured ones by 13% in the median and were mostly too high, most of all in the magnets Fe and FeSn, at 1.7 and 2.6 times the measured."}, "notes": ["BoltzTraP2 interpolated the bands from 192 irreducible k-points. The sums over the Fermi surface are at 300 K, without spin–orbit coupling. The plasma frequency is Drude's, unscreened. All electrons are taken to have one mean free path λ, which isn't calculated. Correlations that make electrons heavier are left out."], "structure": {"cell": {"a": 9.372, "c": 9.395}, "sites": [["Sr", "8g", 0.069, 0.1838, 0.3043], ["Sr", "8g", 0.0705, 0.3218, 0.9471], ["As", "2a", 0, 0, 0], ["As", "8g", 0.1245, 0.2505, 0.6257], ["P", "2c", 0, 0.5, 0.25]], "relaxed_in": "r²SCAN+rVV10", "starting_structure": "a calculated one from the Alexandria database"}, "values": {"plasma_frequency_eV": 1.73, "rms_fermi_velocity_1e5_m_per_s": 1.88, "resistivity_times_mean_free_path_1e-16_ohm_m2": 35.3, "lowest_plasma_frequency_eV": 1.72, "highest_plasma_frequency_eV": 1.73, "resistivity_times_mean_free_path_along_best_axis_1e-16_ohm_m2": 35.1, "resistivity_times_mean_free_path_along_worst_axis_1e-16_ohm_m2": 35.8}, "ground_state": {"method": "r²SCAN+rVV10", "program": "dft", "energy_above_hull_meV_per_atom": 49, "magnetic_order": "none"}, "notes_on_the_results": {"notes": ["The plasma frequency is 1.73 eV in the ab plane and 1.72 along c, with a root mean square of 1.73. On their own k-mesh, these sums have 0.95 states per eV and atom at the Fermi level.", "The resistivity times λ is 35.1 × 10⁻¹⁶ Ω m² in the ab plane and 35.8 along c, with a harmonic mean of 35.3.", "The remaining notes are on the crystal's structure and ground state.", "The ground state's Fermi level lies about 0.5 eV below a gap of about 1.9 eV, with 2 holes between them for every 14 atoms."]}, "run_times": {"this_property": ["r²SCAN+rVV10 single point with band energies, 5 runs (14 atoms, 108 k-points): from 14 s (bands at 32 k-points) to 85 s (bands at 320 k-points) on 16 vCPUs (AMD EPYC), summing to 4.0 min.", "BoltzTraP2, band interpolation and Boltzmann transport, 3 runs (14 atoms, 7 bands): from 2 s (32 irreducible k-points) to 3 s (192 irreducible k-points) on 4 vCPUs (AMD EPYC), summing to 8 s.", "Together these used 65 vCPU-minutes."]}}